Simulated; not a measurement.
{"material": "amorphous Ta₀.₆Ti₀.₄O₂.₃ on GaAs", "family": "amorphous insulators on silicon, germanium and other cubic channels", "design": {"channel": "GaAs", "host": "Ta", "guest": "Ti", "share": 0.4, "nitrogen": 0}, "what": "one periodic stack of amorphous Ta₀.₆Ti₀.₄O₂.₃ and GaAs(001), with two interfaces", "formula": "Ga48Ta24Ti16As40O104", "method": "A stack is periodic, with two abrupt interfaces on GaAs(001), and has no native oxide, interlayer, hydrogen or fixed charge. Both of the channel's faces end in Ga. The insulator has just enough extra anions to take the electrons of the faces' cut bonds. The insulator was melted and quenched between the faces by the learned potential PET-MAD, with every mass set to 25 u, under restraints that keep the channel whole, its back bonds free of anions, the anions apart and the film unpolarised. Then r²SCAN relaxed it for up to about eight steps at one k-point, with the channel's inner planes held, and lined up the two sides by the potentials at their atoms. The insulator's edges are medians over 6 cells of the glass alone, which PET-MAD quenched and r²SCAN relaxed. They are from PBE0 with 1/ε∞ of exact exchange, in one snapshot of PET-MAD's zero-point and 300 K vibrations. The channel's edges are HSE06's at r²SCAN's lattice, with the valence edge raised as spin–orbit coupling raises r²SCAN's. The code is our DFT code, but for the channel's lattice and spin–orbit shift and the glass's ε∞, which are VASP's.", "check_against_measurements": {"summary": "This method failed its check, against internal photoemission from one group on 12 channels and photoemission from seven groups on silicon. Between channels, a change in the insulator's conduction edge over the channel's valence edge was 0.68 eV off (root mean square), where 0.5 was allowed and predicting no change gives 0.70. A change of insulator was 0.69 eV off for electrons, against 0.64, and 0.87 for holes, against 0.92. Without silica, both were about twice as far off as predicting no change. Against internal photoemission, the conduction edges of insulators other than silica lay 0.5 eV too low on silicon, on average, and 0.5 eV too high on germanium. Barriers for holes were 0.7 eV too high on average, and Al₂O₃'s and HfO₂'s on silicon 0.9 to 2.3 eV too high. Nine of the alloy channels weren't compared, SiGe among them. The channel's gap, which the barrier for electrons subtracts, is unchecked, as are the density, the permittivity and the bonds.", "properties": {}}, "caveats": ["The potential feels no long-range field, and it sets where the ions near the interface end up, and so the interface's dipole. Melting eight pairs again in r²SCAN moved their mean barriers by up to 0.7 eV, and the standard errors leave that out.", "A stack has a gap if r²SCAN gives it over 0.3 eV at its one k-point. The others are averaged in, and the mean is unsound if they are the majority.", "By our own rule, a cell is partly crystallised if its cations' strongest Bragg peak is over half a perfect crystal's. Glassy ones have 0.15 to 0.4 of it, and some lie between.", "The hybrid's gaps of these glasses can miss those of real films by about 2 eV either way. Silica's is 9.9 eV against a measured 8.9 (Afanas'ev and Stesmans, 2000)."], "this_stack": {"electron_barrier_ev": 0.983, "hole_barrier_ev": 3.088, "r2scan_gap_at_one_k_point_ev": 1.529}, "mean_of_all_stacks": {"electron_barrier_ev": 0.857, "hole_barrier_ev": 3.214, "percent_with_a_gap": 100.0}, "partly_crystallised": false, "strongest_bragg_peak_of_the_cations": 0.223, "mean_atom_of_the_channel_faces": {"bonds_to_insulator_anions": 2.062, "bonds_to_insulator_cations": 0.125, "bonds_along_the_face": 0.0, "share_with_under_four_bonds": 0.0}, "largest_force_left_ev_angstrom": 0.119, "quench_ps": 13.8, "structure_from_learned_potential": {"lattice_angstrom": [[11.336, 0.0, 0.0], [0.0, 11.336, 0.0], [0.0, 0.0, 35.511]], "sites_fractional": [["Ga", 0.9649, 0.9636, 0.403], ["Ga", 0.2453, 0.2473, 0.3908], ["Ga", 0.9995, 0.5066, 0.393], ["Ga", 0.2152, 0.7115, 0.4051], ["Ga", 0.4962, 0.0143, 0.4016], ["Ga", 0.7881, 0.2836, 0.3912], ["Ga", 0.5373, 0.5545, 0.4079], ["Ga", 0.7485, 0.7547, 0.3987], ["As", 0.124, 0.3796, 0.3552], ["As", 0.3782, 0.1242, 0.3566], ["As", 0.1208, 0.8674, 0.3645], ["As", 0.3769, 0.6279, 0.3647], ["As", 0.624, 0.3891, 0.3631], ["As", 0.8828, 0.1197, 0.3595], ["As", 0.623, 0.8859, 0.3615], ["As", 0.8721, 0.6323, 0.3568], ["Ga", 0.0017, 0.2484, 0.318], ["Ga", 0.2483, 0.9955, 0.3207], ["Ga", 0.0024, 0.7518, 0.3192], ["Ga", 0.2577, 0.5049, 0.3198], ["Ga", 0.5056, 0.2558, 0.3203], ["Ga", 0.7485, 0.0018, 0.3197], ["Ga", 0.4983, 0.7555, 0.322], ["Ga", 0.7485, 0.5012, 0.3193], ["As", 0.125, 0.125, 0.2793], ["As", 0.375, 0.375, 0.2793], ["As", 0.125, 0.625, 0.2793], ["As", 0.375, 0.875, 0.2793], ["As", 0.625, 0.125, 0.2793], ["As", 0.875, 0.375, 0.2793], ["As", 0.625, 0.625, 0.2793], ["As", 0.875, 0.875, 0.2793], ["Ga", 0.0, 0.0, 0.2394], ["Ga", 0.25, 0.25, 0.2394], ["Ga", 0.0, 0.5, 0.2394], ["Ga", 0.25, 0.75, 0.2394], ["Ga", 0.5, 0.0, 0.2394], ["Ga", 0.75, 0.25, 0.2394], ["Ga", 0.5, 0.5, 0.2394], ["Ga", 0.75, 0.75, 0.2394], ["As", 0.125, 0.375, 0.1995], ["As", 0.375, 0.125, 0.1995], ["As", 0.125, 0.875, 0.1995], ["As", 0.375, 0.625, 0.1995], ["As", 0.625, 0.375, 0.1995], ["As", 0.875, 0.125, 0.1995], ["As", 0.625, 0.875, 0.1995], ["As", 0.875, 0.625, 0.1995], ["Ga", 0.0, 0.25, 0.1596], ["Ga", 0.25, 0.0, 0.1596], ["Ga", 0.0, 0.75, 0.1596], ["Ga", 0.25, 0.5, 0.1596], ["Ga", 0.5, 0.25, 0.1596], ["Ga", 0.75, 0.0, 0.1596], ["Ga", 0.5, 0.75, 0.1596], ["Ga", 0.75, 0.5, 0.1596], ["As", 0.125, 0.125, 0.1197], ["As", 0.375, 0.375, 0.1197], ["As", 0.125, 0.625, 0.1197], ["As", 0.375, 0.875, 0.1197], ["As", 0.625, 0.125, 0.1197], ["As", 0.875, 0.375, 0.1197], ["As", 0.625, 0.625, 0.1197], ["As", 0.875, 0.875, 0.1197], ["Ga", 0.0038, 0.999, 0.082], ["Ga", 0.2507, 0.2518, 0.0776], ["Ga", 0.0001, 0.5003, 0.0778], ["Ga", 0.2375, 0.7596, 0.0815], ["Ga", 0.4968, 0.0006, 0.0796], ["Ga", 0.7498, 0.2518, 0.0828], ["Ga", 0.4936, 0.507, 0.0801], ["Ga", 0.7482, 0.7467, 0.0784], ["As", 0.122, 0.3742, 0.0359], ["As", 0.3808, 0.1276, 0.0373], ["As", 0.1212, 0.8832, 0.0387], ["As", 0.3632, 0.6416, 0.0443], ["As", 0.6309, 0.3804, 0.0448], ["As", 0.8792, 0.1264, 0.0467], ["As", 0.6141, 0.8679, 0.0405], ["As", 0.8746, 0.6253, 0.0348], ["Ga", 0.9792, 0.251, 0.9997], ["Ga", 0.2621, 0.9925, 0.9981], ["Ga", 0.9658, 0.7912, 0.9999], ["Ga", 0.2416, 0.5273, 0.0033], ["Ga", 0.5421, 0.2322, 0.0046], ["Ga", 0.7477, 0.002, 0.0113], ["Ga", 0.4808, 0.7543, 0.9978], ["Ga", 0.7692, 0.4686, 0.9994], ["O", 0.0107, 0.7983, 0.9493], ["O", 0.7627, 0.0439, 0.925], ["O", 0.3436, 0.0944, 0.8236], ["O", 0.2511, 0.2139, 0.4904], ["O", 0.0334, 0.4452, 0.8346], ["O", 0.0003, 0.996, 0.4536], ["Ta", 0.3777, 0.8069, 0.6475], ["Ta", 0.2186, 0.2709, 0.6761], ["Ti", 0.891, 0.9359, 0.9301], ["O", 0.3776, 0.8936, 0.9804], ["O", 0.5731, 0.5725, 0.7613], ["O", 0.5403, 0.8554, 0.6491], ["O", 0.0983, 0.6, 0.4232], ["Ta", 0.1117, 0.5953, 0.4821], ["O", 0.0685, 0.7456, 0.8711], ["O", 0.2548, 0.5901, 0.8422], ["O", 0.3607, 0.9516, 0.6135], ["Ta", 0.1075, 0.1463, 0.9203], ["O", 0.1204, 0.3099, 0.9391], ["Ta", 0.5361, 0.4792, 0.9521], ["O", 0.1163, 0.9616, 0.8307], ["O", 0.2927, 0.373, 0.8855], ["Ta", 0.615, 0.1046, 0.891], ["O", 0.1044, 0.8465, 0.5814], ["O", 0.8457, 0.3318, 0.9814], ["Ti", 0.1004, 0.5937, 0.8456], ["O", 0.1689, 0.078, 0.5501], ["O", 0.2849, 0.8807, 0.6835], ["O", 0.5106, 0.0011, 0.915], ["O", 0.948, 0.151, 0.9558], ["O", 0.2418, 0.1152, 0.6962], ["O", 0.9085, 0.2384, 0.7947], ["O", 0.0421, 0.9778, 0.6845], ["O", 0.147, 0.6194, 0.9715], ["O", 0.516, 0.5823, 0.9914], ["O", 0.6989, 0.4927, 0.9536], ["Ta", 0.6198, 0.4383, 0.7222], ["O", 0.4303, 0.7813, 0.8774], ["Ta", 0.6335, 0.209, 0.4742], ["O", 0.3228, 0.5417, 0.7584], ["O", 0.3062, 0.8309, 0.5297], ["O", 0.5743, 0.1136, 0.4349], ["Ti", 0.3085, 0.0989, 0.5188], ["O", 0.17, 0.6047, 0.7144], ["Ta", 0.1945, 0.6813, 0.7615], ["O", 0.486, 0.5649, 0.8291], ["O", 0.7731, 0.236, 0.4407], ["O", 0.3915, 0.9151, 0.4262], ["O", 0.3662, 0.3487, 0.8168], ["O", 0.4056, 0.1291, 0.5603], ["Ta", 0.5396, 0.1921, 0.6657], ["O", 0.3386, 0.3315, 0.4219], ["O", 0.2225, 0.9916, 0.4825], ["O", 0.3212, 0.4487, 0.9644], ["O", 0.747, 0.8644, 0.4964], ["O", 0.3864, 0.2387, 0.6603], ["Ti", 0.9081, 0.8695, 0.4796], ["O", 0.313, 0.7247, 0.6049], ["O", 0.2519, 0.4301, 0.6536], ["Ta", 0.0438, 0.9904, 0.5667], ["Ta", 0.3467, 0.8671, 0.4746], ["O", 0.9943, 0.2234, 0.8784], ["Ta", 0.9493, 0.0907, 0.6633], ["O", 0.8886, 0.1674, 0.708], ["O", 0.3713, 0.6578, 0.6738], ["O", 0.6574, 0.0876, 0.5082], ["Ta", 0.4383, 0.4665, 0.7888], ["O", 0.2276, 0.3548, 0.7193], ["O", 0.7434, 0.0642, 0.7689], ["Ti", 0.4201, 0.8661, 0.9265], ["Ti", 0.4249, 0.8716, 0.7733], ["O", 0.75, 0.3417, 0.7425], ["Ta", 0.6482, 0.7122, 0.7385], ["Ta", 0.2135, 0.4417, 0.9227], ["Ti", 0.3707, 0.3923, 0.4655], ["O", 0.5182, 0.3168, 0.9618], ["O", 0.7046, 0.5797, 0.7076], ["O", 0.7272, 0.7863, 0.7783], ["Ta", 0.0187, 0.2831, 0.8312], ["O", 0.6817, 0.0353, 0.8488], ["O", 0.6313, 0.3201, 0.6793], ["Ti", 0.4752, 0.0228, 0.5894], ["O", 0.0634, 0.2234, 0.6597], ["Ta", 0.5977, 0.9238, 0.5098], ["Ti", 0.9943, 0.8931, 0.8575], ["Ti", 0.2001, 0.0574, 0.8001], ["Ti", 0.1189, 0.118, 0.4655], ["O", 0.1786, 0.0719, 0.9617], ["Ta", 0.72, 0.9447, 0.8032], ["O", 0.9932, 0.7407, 0.483], ["O", 0.5687, 0.9156, 0.561], ["O", 0.5753, 0.1138, 0.6213], ["O", 0.5038, 0.8054, 0.4861], ["O", 0.2329, 0.4837, 0.4798], ["O", 0.496, 0.2022, 0.8715], ["O", 0.7131, 0.8279, 0.7029], ["O", 0.4657, 0.5065, 0.4511], ["O", 0.5026, 0.7935, 0.7354], ["O", 0.1402, 0.8226, 0.7426], ["O", 0.6578, 0.6472, 0.4219], ["O", 0.5498, 0.9159, 0.8017], ["O", 0.2346, 0.1531, 0.8889], ["O", 0.1592, 0.2162, 0.8167], ["Ta", 0.1391, 0.7109, 0.9257], ["O", 0.2471, 0.832, 0.9238], ["O", 0.5755, 0.0647, 0.6977], ["O", 0.8748, 0.915, 0.823], ["O", 0.8543, 0.8548, 0.4249], ["O", 0.1533, 0.6385, 0.5322], ["O", 0.0762, 0.6467, 0.7961], ["O", 0.2905, 0.6115, 0.9135], ["O", 0.9822, 0.4833, 0.4851], ["O", 0.5024, 0.5318, 0.9031], ["O", 0.9489, 0.9565, 0.5262], ["O", 0.6745, 0.1375, 0.9864], ["O", 0.0192, 0.9986, 0.9005], ["Ti", 0.2247, 0.7505, 0.5625], ["O", 0.6991, 0.2456, 0.9103], ["O", 0.9011, 0.394, 0.4175], ["Ta", 0.4012, 0.6246, 0.8716], ["O", 0.5358, 0.358, 0.7635], ["O", 0.8485, 0.9037, 0.9834], ["Ti", 0.7834, 0.1984, 0.9498], ["O", 0.8608, 0.8464, 0.8928], ["O", 0.2433, 0.7367, 0.4575], ["O", 0.4642, 0.4609, 0.7015], ["O", 0.7942, 0.017, 0.657], ["O", 0.1054, 0.0625, 0.7576], ["O", 0.0893, 0.5464, 0.9008], ["Ta", 0.1828, 0.9759, 0.7185], ["Ta", 0.8914, 0.3436, 0.4717], ["O", 0.1455, 0.1525, 0.4191], ["O", 0.3246, 0.758, 0.7883], ["O", 0.4392, 0.01, 0.4975], ["O", 0.9723, 0.0647, 0.6084], ["Ta", 0.3053, 0.5169, 0.6955], ["O", 0.4984, 0.2931, 0.4859], ["O", 0.997, 0.2264, 0.4826], ["Ti", 0.3458, 0.2248, 0.8518], ["Ti", 0.8206, 0.2053, 0.7519], ["Ti", 0.6598, 0.9413, 0.6733], ["O", 0.5186, 0.7665, 0.9467], ["O", 0.7567, 0.3265, 0.501], ["O", 0.311, 0.9813, 0.7602]]}, "structure_after_r2scan": {"lattice_angstrom": [[11.336, 0.0, 0.0], [0.0, 11.336, 0.0], [0.0, 0.0, 35.511]], "sites_fractional": [["Ga", 0.9636, 0.966, 0.4007], ["Ga", 0.2455, 0.2491, 0.3894], ["Ga", 0.9981, 0.5065, 0.3917], ["Ga", 0.2139, 0.7121, 0.4033], ["Ga", 0.496, 0.0151, 0.4001], ["Ga", 0.7867, 0.2852, 0.3901], ["Ga", 0.5372, 0.5541, 0.406], ["Ga", 0.7486, 0.7541, 0.3974], ["As", 0.1236, 0.3806, 0.3544], ["As", 0.3777, 0.1251, 0.3556], ["As", 0.1205, 0.8686, 0.3638], ["As", 0.3756, 0.6285, 0.3639], ["As", 0.6227, 0.3892, 0.3625], ["As", 0.8809, 0.1216, 0.3587], ["As", 0.6224, 0.8857, 0.3608], ["As", 0.8719, 0.6325, 0.3558], ["Ga", 0.0014, 0.2482, 0.3177], ["Ga", 0.2474, 0.995, 0.3203], ["Ga", 0.003, 0.7525, 0.3187], ["Ga", 0.2581, 0.5057, 0.3193], ["Ga", 0.5056, 0.2562, 0.3197], ["Ga", 0.7482, 0.0016, 0.3192], ["Ga", 0.4979, 0.7549, 0.3215], ["Ga", 0.7482, 0.5008, 0.3189], ["As", 0.125, 0.125, 0.2793], ["As", 0.375, 0.375, 0.2793], ["As", 0.125, 0.625, 0.2793], ["As", 0.375, 0.875, 0.2793], ["As", 0.625, 0.125, 0.2793], ["As", 0.875, 0.375, 0.2793], ["As", 0.625, 0.625, 0.2793], ["As", 0.875, 0.875, 0.2793], ["Ga", 0.0, 0.0, 0.2394], ["Ga", 0.25, 0.25, 0.2394], ["Ga", 0.0, 0.5, 0.2394], ["Ga", 0.25, 0.75, 0.2394], ["Ga", 0.5, 0.0, 0.2394], ["Ga", 0.75, 0.25, 0.2394], ["Ga", 0.5, 0.5, 0.2394], ["Ga", 0.75, 0.75, 0.2394], ["As", 0.125, 0.375, 0.1995], ["As", 0.375, 0.125, 0.1995], ["As", 0.125, 0.875, 0.1995], ["As", 0.375, 0.625, 0.1995], ["As", 0.625, 0.375, 0.1995], ["As", 0.875, 0.125, 0.1995], ["As", 0.625, 0.875, 0.1995], ["As", 0.875, 0.625, 0.1995], ["Ga", 0.0, 0.25, 0.1596], ["Ga", 0.25, 0.0, 0.1596], ["Ga", 0.0, 0.75, 0.1596], ["Ga", 0.25, 0.5, 0.1596], ["Ga", 0.5, 0.25, 0.1596], ["Ga", 0.75, 0.0, 0.1596], ["Ga", 0.5, 0.75, 0.1596], ["Ga", 0.75, 0.5, 0.1596], ["As", 0.125, 0.125, 0.1197], ["As", 0.375, 0.375, 0.1197], ["As", 0.125, 0.625, 0.1197], ["As", 0.375, 0.875, 0.1197], ["As", 0.625, 0.125, 0.1197], ["As", 0.875, 0.375, 0.1197], ["As", 0.625, 0.625, 0.1197], ["As", 0.875, 0.875, 0.1197], ["Ga", 0.0068, 0.996, 0.0815], ["Ga", 0.2524, 0.2488, 0.0776], ["Ga", 0.0017, 0.4982, 0.0775], ["Ga", 0.2406, 0.7561, 0.081], ["Ga", 0.4988, 0.998, 0.0794], ["Ga", 0.7525, 0.2491, 0.0825], ["Ga", 0.4966, 0.5037, 0.0796], ["Ga", 0.7506, 0.744, 0.0783], ["As", 0.1227, 0.3686, 0.0352], ["As", 0.3825, 0.1233, 0.0365], ["As", 0.1235, 0.8784, 0.0376], ["As", 0.3651, 0.6357, 0.0433], ["As", 0.6327, 0.3754, 0.0436], ["As", 0.8807, 0.1218, 0.046], ["As", 0.6155, 0.8633, 0.0397], ["As", 0.8759, 0.6203, 0.034], ["Ga", 0.9807, 0.2428, 0.9986], ["Ga", 0.2673, 0.9847, 0.9973], ["Ga", 0.9682, 0.7851, 0.9991], ["Ga", 0.2458, 0.5172, 0.0025], ["Ga", 0.5452, 0.2249, 0.0036], ["Ga", 0.7514, 0.9954, 0.0104], ["Ga", 0.4852, 0.7461, 0.9969], ["Ga", 0.7726, 0.4612, 0.9982], ["O", 0.0125, 0.7857, 0.9481], ["O", 0.7677, 0.0342, 0.9233], ["O", 0.3492, 0.081, 0.8219], ["O", 0.2479, 0.214, 0.4884], ["O", 0.0416, 0.4295, 0.8319], ["O", 0.9982, 0.9984, 0.4513], ["Ta", 0.3914, 0.7952, 0.645], ["Ta", 0.2299, 0.2554, 0.6738], ["Ti", 0.8941, 0.9257, 0.9287], ["O", 0.3827, 0.8862, 0.9788], ["O", 0.5796, 0.5551, 0.7606], ["O", 0.5574, 0.8283, 0.6474], ["O", 0.0972, 0.6015, 0.4212], ["Ta", 0.1108, 0.597, 0.4797], ["O", 0.0728, 0.7333, 0.8694], ["O", 0.2593, 0.5761, 0.8397], ["O", 0.3853, 0.9499, 0.6149], ["Ta", 0.111, 0.1357, 0.9194], ["O", 0.1257, 0.2997, 0.9372], ["Ta", 0.5418, 0.4714, 0.9512], ["O", 0.1228, 0.9473, 0.8294], ["O", 0.3008, 0.3617, 0.8847], ["Ta", 0.6208, 0.0914, 0.8898], ["O", 0.1059, 0.8461, 0.5788], ["O", 0.8486, 0.3242, 0.9796], ["Ti", 0.1054, 0.5784, 0.8436], ["O", 0.1654, 0.0779, 0.5475], ["O", 0.3008, 0.8684, 0.6818], ["O", 0.517, 0.989, 0.9136], ["O", 0.9523, 0.1435, 0.9541], ["O", 0.2531, 0.101, 0.695], ["O", 0.9119, 0.2191, 0.7935], ["O", 0.0555, 0.9638, 0.6813], ["O", 0.1505, 0.6025, 0.9686], ["O", 0.5206, 0.5753, 0.99], ["O", 0.7044, 0.4873, 0.9521], ["Ta", 0.6253, 0.4204, 0.7209], ["O", 0.4328, 0.7689, 0.8759], ["Ta", 0.6322, 0.2106, 0.4731], ["O", 0.3301, 0.5283, 0.7561], ["O", 0.3042, 0.837, 0.5279], ["O", 0.5748, 0.1116, 0.4341], ["Ti", 0.3056, 0.0985, 0.5162], ["O", 0.1775, 0.588, 0.7122], ["Ta", 0.2005, 0.6653, 0.7597], ["O", 0.4909, 0.5501, 0.8277], ["O", 0.7711, 0.2377, 0.4394], ["O", 0.3878, 0.9147, 0.4232], ["O", 0.3697, 0.334, 0.8151], ["O", 0.4017, 0.1264, 0.5582], ["Ta", 0.5484, 0.1743, 0.662], ["O", 0.3392, 0.3341, 0.4202], ["O", 0.221, 0.9935, 0.4794], ["O", 0.3274, 0.4399, 0.9633], ["O", 0.7452, 0.867, 0.4922], ["O", 0.3947, 0.2208, 0.6565], ["Ti", 0.9074, 0.8711, 0.4769], ["O", 0.3204, 0.726, 0.6016], ["O", 0.2591, 0.4149, 0.6509], ["Ta", 0.0418, 0.9887, 0.5641], ["Ta", 0.3454, 0.8677, 0.4717], ["O", 0.9992, 0.2085, 0.8764], ["Ta", 0.9582, 0.0759, 0.6618], ["O", 0.8953, 0.1477, 0.7071], ["O", 0.3762, 0.6432, 0.6698], ["O", 0.6538, 0.0902, 0.5077], ["Ta", 0.4424, 0.4526, 0.7876], ["O", 0.2435, 0.3391, 0.7169], ["O", 0.7455, 0.0441, 0.7668], ["Ti", 0.4234, 0.8547, 0.9256], ["Ti", 0.4329, 0.8547, 0.7717], ["O", 0.7534, 0.3195, 0.7417], ["Ta", 0.6575, 0.6941, 0.7386], ["Ta", 0.2201, 0.4311, 0.9217], ["Ti", 0.3704, 0.3959, 0.4637], ["O", 0.5242, 0.3087, 0.9604], ["O", 0.7128, 0.5606, 0.7076], ["O", 0.7335, 0.7669, 0.7791], ["Ta", 0.023, 0.2675, 0.8294], ["O", 0.6879, 0.0222, 0.8472], ["O", 0.6371, 0.3011, 0.6784], ["Ti", 0.4843, 0.0245, 0.5855], ["O", 0.0732, 0.2069, 0.659], ["Ta", 0.5967, 0.9255, 0.5065], ["Ti", 0.9993, 0.8799, 0.8568], ["Ti", 0.2063, 0.0422, 0.7988], ["Ti", 0.116, 0.12, 0.4634], ["O", 0.1837, 0.0617, 0.9599], ["Ta", 0.7255, 0.9283, 0.8027], ["O", 0.9924, 0.7423, 0.4803], ["O", 0.5724, 0.9123, 0.5577], ["O", 0.5894, 0.116, 0.6152], ["O", 0.5012, 0.8064, 0.4833], ["O", 0.2311, 0.4847, 0.4773], ["O", 0.5007, 0.1884, 0.8696], ["O", 0.7272, 0.8079, 0.7035], ["O", 0.4635, 0.511, 0.4495], ["O", 0.5124, 0.7763, 0.7338], ["O", 0.1503, 0.8062, 0.7394], ["O", 0.658, 0.6457, 0.4202], ["O", 0.5545, 0.8985, 0.8011], ["O", 0.2374, 0.1419, 0.887], ["O", 0.1623, 0.2006, 0.8141], ["Ta", 0.1404, 0.6987, 0.9243], ["O", 0.2499, 0.8179, 0.9233], ["O", 0.5808, 0.0418, 0.6923], ["O", 0.8818, 0.9022, 0.8213], ["O", 0.8557, 0.8557, 0.4222], ["O", 0.1549, 0.6404, 0.5297], ["O", 0.0806, 0.6342, 0.7938], ["O", 0.2942, 0.6002, 0.9112], ["O", 0.9808, 0.4868, 0.4828], ["O", 0.5103, 0.5244, 0.902], ["O", 0.9474, 0.9567, 0.5235], ["O", 0.6775, 0.1296, 0.9847], ["O", 0.0238, 0.9861, 0.8995], ["Ti", 0.2262, 0.7515, 0.56], ["O", 0.7013, 0.234, 0.9089], ["O", 0.8985, 0.3953, 0.416], ["Ta", 0.4063, 0.6118, 0.8706], ["O", 0.5379, 0.3431, 0.7617], ["O", 0.8528, 0.8977, 0.9822], ["Ti", 0.7859, 0.1906, 0.9488], ["O", 0.8653, 0.8353, 0.8912], ["O", 0.241, 0.7371, 0.4558], ["O", 0.4727, 0.4494, 0.6987], ["O", 0.8039, 0.9946, 0.656], ["O", 0.1142, 0.0445, 0.7556], ["O", 0.0953, 0.5345, 0.8983], ["Ta", 0.1948, 0.9607, 0.7164], ["Ta", 0.8887, 0.3465, 0.4703], ["O", 0.1438, 0.1546, 0.417], ["O", 0.3302, 0.743, 0.7865], ["O", 0.4372, 0.0106, 0.4945], ["O", 0.9718, 0.0593, 0.6067], ["Ta", 0.3126, 0.503, 0.6925], ["O", 0.4967, 0.2949, 0.4837], ["O", 0.9953, 0.2296, 0.4804], ["Ti", 0.3509, 0.2107, 0.851], ["Ti", 0.8256, 0.1847, 0.7509], ["Ti", 0.6727, 0.9168, 0.6725], ["O", 0.5241, 0.7577, 0.9455], ["O", 0.7541, 0.3279, 0.4996], ["O", 0.3205, 0.9652, 0.7581]]}, "definitions": "The barrier for holes is the channel's valence edge less the insulator's, and that for electrons is the insulator's conduction edge less the channel's. By our own rule, the glass's valence edge passes over one filled level for every 20 anions, which in oxides usually puts it 0.2 to 0.7 eV under the highest, and with nitrogen can put it further. Its conduction edge passes over up to as many empty levels that are spread over fewer than ten atoms.", "run_times": ["r²SCAN and HSE06 on the channel's crystal in our DFT code (8 atoms): 46 s on 16 vCPUs (Intel Xeon).", "melt, quench and vibrations of the glass with PET-MAD, 6 runs (99 atoms): 1,526 to 2,087 s each on 4 vCPUs (AMD EPYC).", "r²SCAN relaxation of the glass in our DFT code, 6 runs (99 atoms): 142 to 1,364 s each on 16 vCPUs (AMD EPYC, Intel Xeon).", "levels of the glass in our DFT code, once with HSE06 and twice with dielectric-dependent PBE0, 6 runs (99 atoms): 264 to 452 s each on 16 vCPUs (AMD EPYC, Intel Xeon).", "melt and quench of the insulator on the channel with PET-MAD, 10 runs (232 atoms): 645 to 1,286 s each on 16 vCPUs (AMD EPYC, Intel Xeon).", "r²SCAN relaxation of the stack in our DFT code, 10 runs (232 atoms): 216 to 870 s each on 16 vCPUs (AMD EPYC, Intel Xeon)."]}